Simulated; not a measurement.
{"formula": "TaMn2Pd8", "space_group": "C2/m", "property": "relaxed structure and formation energy", "method": {"name": "r²SCAN", "program": "dft", "known_error": "On magnetic metals in our tests, it missed measured formation enthalpies by 0.08 eV per atom and volumes by 2% on average. Its competing phases and elements may have used any of our builds. Put on one zero, their energies agreed within 0.13 meV per atom in nine of ten, but about one magnetic run in fifty ended in another state."}, "notes": ["A learned potential took the relaxation's first steps, and DFT finished it. No distortion of lower symmetry was looked for, except any that an order of spins or orbitals brings, so the crystal may be unstable against one.", "The values with spin–orbit coupling rest on a further run, with no atom moved and the spins started along c. All the others leave it out.", "The hull is built from a list of measured and predicted phases of these elements, in the same method. Most of those were relaxed by a learned potential and then loosely by DFT, which in a few left the potential's cell as it was.", "In our tests the cohesive energies of 22 transition metals missed by 0.4 eV per atom on average, and a compound carries its elements' errors in proportion.", "The states at the Fermi level are averaged over about 0.1 eV.", "A label such as Pd1 counts that element's sites, in the structure's order.", "The formation energy is relative to bcc Ta, antiferromagnetic δ-Mn (lower in r²SCAN than its usual form) and fcc Pd (ferromagnetic in r²SCAN, unlike the real metal; the moments lower that metal by about 10 meV per Pd atom).", "Our list of phases has no other structure of this formula, so none was compared.", "r²SCAN can give a metal moments that are too large, or that the real one lacks, and can choose the wrong order."], "structure": {"cell": {"a": 14.024, "b": 3.959, "c": 6.2, "beta": 106.19}, "sites": [["Ta", "2a", 0, 0, 0], ["Mn", "4i", 0.2765, 0, 0.3569], ["Pd", "4i", 0.0951, 0, 0.4509], ["Pd", "4i", 0.1806, 0, 0.9176], ["Pd", "4i", 0.3626, 0, 0.8164], ["Pd", "4i", 0.4562, 0, 0.2711]], "relaxed_in": "r²SCAN", "before_relaxation": {"source": "a calculated one from the Alexandria database", "space_group": "C2/m", "cell": {"a": 14.055, "b": 4.001, "c": 6.264, "beta": 106.76}, "sites": [["Ta", "2a", 0, 0, 0], ["Mn", "4i", 0.2766, 0, 0.3515], ["Pd", "4i", 0.0976, 0, 0.4509], ["Pd", "4i", 0.1796, 0, 0.9156], ["Pd", "4i", 0.3604, 0, 0.8126], ["Pd", "4i", 0.4571, 0, 0.2702]]}}, "values": {"formation_energy_eV_per_atom": -0.417, "energy_above_hull_meV_per_atom": 60, "cohesive_energy_eV_per_atom": 4.71, "band_gap_eV": 0.0, "states_at_fermi_level_per_eV_per_atom": 0.48, "unenhanced_sommerfeld_coefficient_mJ_per_K2_per_mol_of_atoms": 1.14, "density_g_per_cm3": 11.47, "volume_Å3_per_atom": 15.03, "magnetic_order": "antiferromagnetic", "kind_of_order_is_decided_in_this_method": true, "net_moment_μB_per_formula_unit": 0.0, "formation_energy_with_spin_orbit_eV_per_atom": -0.415, "band_gap_with_spin_orbit_eV": 0.0, "states_at_fermi_level_with_spin_orbit_per_eV_per_atom": 0.49, "dimensions_of_bonding": 3, "is_polar": false, "nearest_neighbours_Å": {"Mn–Pd": 2.68, "Ta–Pd": 2.72, "Pd–Pd": 2.74}, "neighbours": {"Ta": "12 Pd at 2.72 to 2.78 Å [cuboctahedron]", "Mn": "10 Pd at 2.68 to 2.78 Å and 2 Mn at 2.89 Å [cuboctahedron]", "Pd1": "3 Mn (2 at 2.72 and 1 at 2.76 Å), 1 Ta at 2.74 Å and 8 Pd at 2.75 to 2.90 Å [cuboctahedron]", "Pd2": "3 Mn (1 at 2.68 and 2 at 2.78 Å), 1 Ta at 2.72 Å and 8 Pd at 2.75 to 2.81 Å [cuboctahedron]", "Pd3": "7 Pd at 2.74 to 2.79 Å, 3 Mn (1 at 2.77 and 2 at 2.78 Å) and 2 Ta at 2.78 Å [cuboctahedron]", "Pd4": "1 Mn at 2.72 Å, 9 Pd at 2.74 to 2.85 Å and 2 Ta at 2.77 Å [cuboctahedron]"}, "shortest_distances_of_other_pairs_Å": {"Ta–Mn": 3.89, "Ta–Ta": 3.96}, "lowest_mixture_of_other_formulas": [{"formula": "TaMnPd6", "space_group": "P4/mmm", "share_of_atoms": 0.727, "formation_energy_eV_per_atom": -0.485, "structure_is_by_analogy": true}, {"formula": "MnPd2", "space_group": "Pnma", "share_of_atoms": 0.273, "formation_energy_eV_per_atom": -0.454, "structure_is_from": "the Materials Project"}], "energy_above_that_mixture_meV_per_atom": 60}, "run_times": {"relaxation_and_ground_state": ["The learned potential PET-OMat, first guess at the structure, which DFT may not use (11 atoms): 11 s on 4 vCPUs (AMD EPYC).", "r²SCAN single point (11 atoms, 72 k-points, spin-polarised): 11 s on 4 vCPUs (AMD EPYC).", "r²SCAN single point, 19 runs (spin-polarised): from 7 s (11 atoms, 240 k-points, light settings) to 1.9 min (22 atoms, 320 k-points) on 16 vCPUs, summing to 13 min.", "r²SCAN relaxation, 4 runs (spin-polarised): from 26 s (11 atoms, 240 k-points, 5 steps) to 83 s (11 atoms, 600 k-points, 4 steps) on 16 vCPUs (Intel Xeon), summing to 3.9 min.", "r²SCAN single point with band energies (22 atoms, 320 k-points, bands at 218 k-points, spin-polarised): 3.2 min on 16 vCPUs (Intel Xeon).", "r²SCAN single point with density of states (22 atoms, 70 k-points, 560-point k-mesh for the density of states, spin-polarised): 96 s on 16 vCPUs (Intel Xeon).", "r²SCAN+SOC single point with density of states (22 atoms, 70 k-points, 560-point k-mesh for the density of states): 2.7 min on 16 vCPUs (AMD EPYC).", "Together these used 6.4 vCPU-hours."]}}